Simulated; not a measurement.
{"material": "amorphous SiO₂/largely crystalline HfO₂ with an oxide layer of 75% Sc and 25% Sm", "family": "dipole layers between amorphous silica and largely crystalline hafnia", "design": {"dopant": "Sm", "codopant": "Sc", "share": 75}, "added_cations_1e14_per_cm2": {"Sc": 5.44, "Sm": 1.81}, "method": "Learned potentials made this structure. NEP89 quenched the two films, and PET-MAD relaxed them, and then, with every mass set to 25 u, melted the middle of the stack at 5000 K, held it at 3200 K for 4.5 ps, cooled it to 1400 K in 9 ps and then to 100 K, and relaxed it. r²SCAN in our DFT code at 500 eV (PAW, Γ point, dipole correction) then relaxed it for up to 12 steps, towards 0.12 eV/Å. Atoms tagged 0 stayed where the potentials put them, and those tagged 2 moved as one body. The undoped stacks' and crystalline oxides' values were calculated beforehand in our DFT code, with the same PAW files. A threshold shift is the vacuum step of a blank, which is the same stack with a layer of HfO₂, less this stack's. The learned potential is poor for open 4f shells, so it melted Y in place of Sm, and only the DFT relaxation tells the two apart. There Sm is trivalent, with its 4f electrons held in the core, so their levels are left out of the gap.", "check_against_measurements": "This method missed its check: for six elements, differences between mean shifts were 0.32 V off, where 0.25 was allowed and predicting no change gives 0.44. That supports a large change's direction, and not its size. The other quantities are unchecked. Measured with Sc alone, in other stacks: −0.05 V for a whole film of its oxide, with fixed charge taken out (Adachi et al., ECS Transactions 11(4), 157, 2007). No measured shift was compared for Sm.", "limits": "There is no silicon channel, gate metal or fixed charge, and the layer was put at the interface by hand. The potentials have no explicit long-range electrostatics. PET-MAD's energies favour large dipoles more than r²SCAN's do, so it probably exaggerates differences between layers. The slab's free faces can set its gap. The melt's height is fixed by an assumed volume for each oxide, which the added thickness mostly repeats.", "note": "This is one small glass. Its step scatters from glass to glass by 0.6 to 1.2 V, depending on the layer, so only the mean of many is a prediction. A state's shares are as our DFT code divides it among the atoms, and another division would give other shares.", "caution": "Some of these results are doubtful; see the notes after them.", "zero_of_the_shifts": "The blank only adds HfO₂ to HfO₂, which should shift nothing, yet its vacuum step lies 0.26 ± 0.05 V from that of the stack with no layer, for an unknown cause. So the zero of these shifts is unsure by about that much, and those from the blank were mostly more negative than the measured ones. This layer's mean shift is negative from the blank and positive from the stack with no layer, so the calculation doesn't show which way it moves a threshold.", "threshold_shift_of_all_cells_V": {"mean": -0.193, "standard_error": 0.064, "cells": 128, "mean_from_the_stack_with_no_layer": 0.072}, "r2SCAN": {"vacuum_step_hafnia_less_silica_eV": -1.832, "slab_gap_eV": 4.151, "highest_filled_state_shares": {"O": 0.94, "Si": 0.0, "Hf": 0.05, "Sc": 0.0, "Sm": 0.0}, "lowest_empty_state_shares": {"O": 0.38, "Si": 0.0, "Hf": 0.61, "Sc": 0.0, "Sm": 0.0}, "threshold_shift_V": -0.064, "largest_force_left_eV_per_angstrom": 0.112, "dopants": {"Sc": {"effective_coordination_number": 5.61, "oxygen_bond_angstrom": 2.13, "share_of_its_oxygens_on_Si": 0.44, "share_of_its_oxygens_on_Hf": 0.64}, "Sm": {"effective_coordination_number": 5.29, "oxygen_bond_angstrom": 2.347, "share_of_its_oxygens_on_Si": 0.58, "share_of_its_oxygens_on_Hf": 0.42}}, "Si_O_Si_bridges": 41, "oxygens_on_one_Si": 14, "O_O_bonds": 0}, "structure_from_the_learned_potentials": {"cell_angstrom": [10.5, 10.5, 29.0], "elements": "O O O O Si Si O Si Si Si Si O O Si O O O O Si O O O Si O O O Si Si O Si Si Si Si O O O O Si O O O Si O Si O O O O Si O O O O O O Si Si O Si O O O O O Si O O O O Si O O Hf O O O O O O O O O O O O O O Hf O Hf O Hf O O Hf O O O O O Hf Hf O Hf O O O O O Hf O Hf Hf Hf O Hf O Hf O Hf O O O O O O Hf Hf Hf O Hf O O O Hf Hf Hf O O O O Hf Hf O Sc O O Sm Sm Sc Sc O O O O O Sc Sc O O O O Sc O", "tags": "11100110101111110100100100100100010101110111101110000011010011101010010111211112112221122211221212112121222222211222121212121112221211212112111211111111111111111111", "positions_angstrom": [[1.042, 3.282, 10.572], [2.999, 3.918, 17.891], [4.503, 6.938, 11.25], [1.158, 9.436, 7.375], [10.282, 9.322, 8.181], [7.333, 6.05, 12.163], [2.604, 9.766, 12.857], [3.871, 9.848, 6.689], [1.426, 1.818, 11.164], [7.702, 5.45, 6.641], [3.566, 0.372, 9.534], [4.615, 2.579, 15.658], [3.852, 7.222, 13.923], [9.728, 7.593, 13.11], [6.311, 8.828, 15.755], [9.661, 3.735, 13.113], [6.388, 6.367, 6.442], [0.148, 0.89, 11.49], [8.786, 3.986, 9.034], [4.925, 8.612, 6.519], [10.196, 4.779, 9.031], [4.45, 1.598, 9.011], [5.206, 7.167, 7.202], [8.524, 10.132, 11.884], [5.641, 7.363, 8.767], [8.546, 9.056, 5.601], [5.481, 3.903, 16.175], [4.771, 2.083, 7.498], [7.656, 3.997, 5.906], [1.068, 4.773, 9.846], [1.164, 9.407, 5.763], [3.706, 4.853, 8.098], [9.131, 0.048, 6.004], [4.77, 4.994, 9.346], [3.899, 6.18, 7.162], [8.47, 3.508, 10.542], [9.299, 10.493, 7.634], [8.36, 3.426, 12.187], [7.211, 10.486, 14.187], [6.348, 6.848, 13.15], [9.624, 7.906, 7.721], [10.038, 9.905, 11.306], [5.216, 9.084, 12.76], [8.353, 0.652, 13.166], [4.273, 10.427, 10.899], [0.422, 7.996, 5.355], [2.134, 0.98, 9.971], [6.858, 6.112, 10.632], [5.398, 6.35, 10.005], [3.931, 3.467, 7.266], [6.352, 2.299, 7.365], [4.395, 0.877, 6.454], [0.125, 0.099, 5.298], [2.744, 9.601, 5.505], [8.673, 8.196, 14.219], [4.098, 10.236, 12.504], [9.46, 7.758, 6.085], [0.064, 8.709, 12.296], [7.792, 2.586, 6.712], [8.871, 6.288, 5.865], [7.265, 4.522, 12.623], [7.727, 2.004, 12.59], [8.843, 6.635, 12.17], [8.246, 1.367, 5.722], [7.75, 9.2, 15.072], [8.867, 2.793, 7.923], [0.663, 9.067, 15.518], [2.251, 5.004, 8.796], [7.91, 5.144, 8.246], [4.909, 7.495, 12.749], [3.472, 9.816, 8.277], [10.295, 9.411, 9.791], [2.12, 2.065, 17.983], [0.496, 5.024, 16.236], [1.555, 9.327, 23.699], [4.611, 5.327, 16.088], [8.556, 5.81, 20.086], [0.558, 5.65, 19.566], [5.868, 5.688, 19.572], [6.798, 5.829, 23.702], [3.189, 9.289, 20.09], [0.656, 7.777, 17.932], [1.87, 7.577, 21.883], [9.613, 9.332, 23.65], [9.609, 5.836, 23.657], [5.829, 2.226, 19.73], [9.03, 1.969, 16.825], [5.65, 0.579, 23.271], [4.4, 4.086, 21.689], [8.242, 5.832, 22.18], [6.006, 7.417, 17.764], [4.66, 7.414, 19.537], [4.4, 0.579, 21.684], [7.126, 4.081, 21.886], [0.086, 7.118, 16.111], [7.124, 0.58, 21.886], [3.416, 5.809, 20.046], [4.356, 5.839, 23.648], [8.459, 4.169, 18.121], [5.787, 3.734, 17.787], [5.654, 4.081, 23.274], [4.724, 0.589, 19.563], [7.124, 7.581, 21.889], [4.504, 4.054, 19.486], [1.873, 0.579, 21.882], [9.652, 0.581, 21.696], [9.612, 2.33, 23.651], [6.799, 9.331, 23.702], [1.87, 4.083, 21.877], [2.988, 9.328, 22.166], [4.357, 9.332, 23.639], [10.0, 0.705, 19.582], [2.021, 9.251, 18.452], [0.407, 0.579, 23.277], [9.651, 4.083, 21.697], [5.65, 7.58, 23.275], [8.588, 9.629, 16.39], [0.408, 4.08, 23.278], [1.666, 1.953, 15.985], [0.405, 7.578, 23.281], [3.757, 9.453, 15.581], [1.554, 5.826, 23.7], [8.361, 7.898, 18.806], [1.555, 2.333, 23.694], [3.317, 0.444, 18.071], [3.266, 2.295, 19.952], [7.071, 9.299, 17.915], [2.99, 5.831, 22.169], [8.24, 9.331, 22.178], [4.357, 2.332, 23.638], [9.843, 4.115, 19.63], [6.798, 2.33, 23.698], [8.747, 6.357, 16.608], [5.784, 9.314, 19.576], [8.242, 2.33, 22.177], [10.127, 7.389, 19.661], [2.989, 2.332, 22.164], [6.054, 0.572, 17.467], [8.636, 2.359, 20.067], [9.652, 7.578, 21.696], [0.577, 2.519, 19.228], [2.513, 4.974, 16.172], [7.499, 6.045, 18.306], [4.399, 7.579, 21.686], [2.953, 2.209, 14.387], [1.195, 5.771, 11.082], [6.927, 4.011, 15.513], [9.009, 3.954, 15.881], [1.094, 4.625, 12.829], [2.273, 8.599, 14.398], [4.49, 7.549, 16.131], [9.628, 0.79, 14.126], [0.737, 0.341, 17.926], [2.114, 2.296, 12.547], [3.512, 7.896, 17.951], [8.271, 0.121, 18.942], [10.243, 0.52, 15.988], [5.221, 0.299, 15.461], [0.405, 9.326, 19.936], [0.307, 6.711, 13.95], [2.293, 6.914, 15.894], [2.584, 4.184, 14.38], [7.385, 2.182, 18.32], [4.451, 0.927, 13.585]]}, "structure_after_r2SCAN": {"cell_angstrom": [10.5, 10.5, 29.0], "elements": "O O O O Si Si O Si Si Si Si O O Si O O O O Si O O O Si O O O Si Si O Si Si Si Si O O O O Si O O O Si O Si O O O O Si O O O O O O Si Si O Si O O O O O Si O O O O Si O O Hf O O O O O O O O O O O O O O Hf O Hf O Hf O O Hf O O O O O Hf Hf O Hf O O O O O Hf O Hf Hf Hf O Hf O Hf O Hf O O O O O O Hf Hf Hf O Hf O O O Hf Hf Hf O O O O Hf Hf O Sc O O Sm Sm Sc Sc O O O O O Sc Sc O O O O Sc O", "tags": "11100110101111110100100100100100010101110111101110000011010011101010010111211112112221122211221212112121222222211222121212121112221211212112111211111111111111111111", "positions_angstrom": [[1.107, 3.193, 10.582], [3.175, 3.332, 17.779], [4.594, 6.731, 11.207], [1.158, 9.436, 7.375], [10.282, 9.322, 8.181], [7.473, 5.87, 12.048], [2.698, 9.42, 12.843], [3.871, 9.848, 6.689], [1.438, 1.693, 11.121], [7.702, 5.45, 6.641], [3.591, 0.345, 9.525], [4.701, 1.994, 15.71], [4.066, 6.859, 13.847], [9.874, 7.363, 12.943], [6.43, 8.345, 15.617], [9.681, 3.471, 13.04], [6.388, 6.367, 6.442], [0.144, 0.798, 11.491], [8.786, 3.986, 9.034], [4.925, 8.612, 6.519], [10.199, 4.759, 9.143], [4.45, 1.598, 9.011], [5.206, 7.167, 7.202], [8.582, 9.976, 11.945], [5.641, 7.363, 8.767], [8.546, 9.056, 5.601], [5.633, 3.318, 16.079], [4.771, 2.083, 7.498], [7.656, 3.997, 5.906], [1.112, 4.72, 9.894], [1.164, 9.407, 5.763], [3.706, 4.853, 8.098], [9.131, 0.048, 6.004], [4.84, 4.924, 9.274], [3.899, 6.18, 7.162], [8.457, 3.351, 10.493], [9.299, 10.493, 7.634], [8.36, 3.219, 12.128], [7.285, 10.188, 14.21], [6.553, 6.719, 13.047], [9.624, 7.906, 7.721], [10.068, 9.801, 11.302], [5.31, 8.849, 12.632], [8.356, 0.493, 13.212], [4.282, 10.351, 10.881], [0.422, 7.996, 5.355], [2.122, 0.875, 9.919], [6.959, 5.987, 10.535], [5.492, 6.256, 9.937], [3.931, 3.467, 7.266], [6.352, 2.299, 7.365], [4.395, 0.877, 6.454], [0.125, 0.099, 5.298], [2.744, 9.601, 5.505], [8.795, 7.922, 14.039], [4.152, 9.965, 12.447], [9.46, 7.758, 6.085], [0.144, 8.556, 12.188], [7.792, 2.586, 6.712], [8.871, 6.288, 5.865], [7.309, 4.362, 12.554], [7.698, 1.814, 12.58], [9.011, 6.375, 12.012], [8.246, 1.367, 5.722], [7.837, 8.816, 14.955], [8.867, 2.793, 7.923], [0.785, 8.606, 15.426], [2.251, 5.004, 8.796], [7.91, 5.144, 8.246], [5.07, 7.26, 12.673], [3.472, 9.816, 8.277], [10.29, 9.368, 9.779], [2.326, 1.466, 17.872], [0.651, 4.517, 15.784], [1.787, 8.666, 23.524], [4.796, 4.764, 15.981], [8.771, 5.152, 19.909], [0.751, 4.996, 19.276], [6.075, 5.089, 19.442], [7.029, 5.168, 23.526], [3.385, 8.628, 19.905], [0.822, 7.158, 17.728], [2.101, 6.916, 21.707], [9.845, 8.671, 23.474], [9.841, 5.175, 23.481], [6.02, 1.622, 19.615], [9.27, 1.248, 16.982], [5.882, -0.082, 23.095], [4.632, 3.426, 21.514], [8.474, 5.172, 22.004], [6.203, 6.793, 17.578], [4.857, 6.787, 19.366], [4.632, -0.081, 21.509], [7.357, 3.42, 21.711], [0.178, 6.57, 15.921], [7.356, -0.08, 21.71], [3.613, 5.17, 19.884], [4.588, 5.178, 23.472], [8.677, 3.552, 17.919], [6.019, 3.214, 17.679], [5.886, 3.42, 23.098], [4.944, -0.031, 19.38], [7.356, 6.92, 21.713], [4.705, 3.447, 19.348], [2.105, -0.082, 21.707], [9.884, -0.08, 21.52], [9.843, 1.67, 23.475], [7.03, 8.67, 23.526], [2.102, 3.422, 21.701], [3.22, 8.668, 21.99], [4.588, 8.671, 23.464], [10.179, 0.06, 19.393], [2.22, 8.616, 18.266], [0.639, -0.082, 23.102], [9.883, 3.422, 21.522], [5.881, 6.919, 23.099], [8.716, 9.126, 16.279], [0.64, 3.419, 23.102], [1.748, 1.439, 15.885], [0.637, 6.917, 23.105], [3.869, 8.954, 15.543], [1.786, 5.165, 23.525], [8.551, 7.225, 18.635], [1.786, 1.672, 23.518], [3.518, -0.171, 17.905], [3.48, 1.647, 19.781], [7.269, 8.654, 17.81], [3.222, 5.17, 21.993], [8.472, 8.67, 22.003], [4.589, 1.671, 23.463], [10.037, 3.468, 19.447], [7.03, 1.67, 23.522], [8.889, 5.783, 16.408], [5.958, 8.657, 19.431], [8.474, 1.67, 22.001], [10.327, 6.739, 19.467], [3.221, 1.671, 21.988], [6.23, -0.019, 17.437], [8.836, 1.716, 19.901], [9.884, 6.917, 21.52], [0.796, 1.886, 19.12], [2.682, 4.504, 16.131], [7.679, 5.379, 18.123], [4.631, 6.918, 21.511], [3.052, 1.778, 14.317], [1.312, 5.651, 11.164], [7.057, 3.275, 15.353], [9.225, 3.131, 15.594], [1.232, 4.358, 12.909], [2.41, 8.143, 14.326], [4.683, 7.012, 15.972], [9.586, 0.788, 14.218], [0.963, -0.274, 17.783], [2.192, 2.023, 12.5], [3.688, 7.225, 17.784], [8.432, -0.623, 18.946], [10.45, -0.044, 15.919], [5.283, -0.163, 15.47], [0.614, 8.674, 19.745], [0.472, 6.506, 13.779], [2.448, 6.413, 15.705], [2.873, 3.74, 14.363], [7.566, 1.583, 18.217], [4.543, 0.572, 13.584]]}, "notes_on_the_results": {"known_limit": "Where our DFT code holds a lanthanide's 4f shell in the core, it uses pslibrary's PAW files with an added f projector. That projector was set by agreement with VASP, so a repeat in VASP isn't wholly independent. "}, "run_times": ["melt and quench of 2 cells with the learned potential PET-MAD, 64 runs (164 atoms): 2,531 to 5,647 s each on 4 vCPUs (AMD EPYC, Intel Xeon).", "r²SCAN relaxation in our DFT code, 128 runs (164 atoms): 131 to 772 s each on 16 vCPUs (AMD EPYC, Intel Xeon).", "HSE06 single point in our DFT code, 4 runs (164 atoms): 539 to 1,003 s each on 16 vCPUs (AMD EPYC, Intel Xeon)."]}